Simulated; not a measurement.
{"formula": "Y4N2Te3", "space_group": "P2_1/c", "property": "relaxed structure and formation energy", "method": {"name": "r²SCAN+rVV10", "program": "dft"}, "notes": ["A learned potential took the relaxation's first steps, and DFT finished it. No distortion of lower symmetry was looked for, except any that an order of spins or orbitals brings, so the crystal may be unstable against one.", "The values with spin–orbit coupling rest on a further run, with no atom moved. All the others leave it out.", "The hull is built from a list of measured and predicted phases of these elements, in the same method. Most of those were relaxed by a learned potential and then loosely by DFT, which in a few left the potential's cell as it was.", "In our tests the cohesive energies of 22 transition metals missed by 0.4 eV per atom on average, and a compound carries its elements' errors in proportion.", "A label such as Y1 counts that element's sites, in the structure's order.", "The gap in r²SCAN+rVV10 is typically 20 to 30% too narrow, by our tests."], "structure": {"cell": {"a": 7.21, "b": 11.697, "c": 13.016, "beta": 122.13}, "sites": [["Y", "4e", 0.0608, 0.1586, 0.3876], ["Y", "4e", 0.1348, 0.105, 0.1653], ["Y", "4e", 0.2263, 0.6389, 0.8595], ["Y", "4e", 0.2952, 0.0834, 0.814], ["N", "4e", 0.0195, 0.0122, 0.2698], ["N", "4e", 0.0853, 0.2392, 0.7457], ["Te", "4e", 0.2218, 0.6519, 0.6018], ["Te", "4e", 0.3539, 0.5182, 0.103], ["Te", "4e", 0.4445, 0.1632, 0.0716]], "relaxed_in": "r²SCAN+rVV10", "before_relaxation": {"source": "a guess, made by putting other elements into another crystal's structure, and relaxing or resizing it with learned potentials", "space_group": "P2_1/c", "cell": {"a": 7.252, "b": 11.731, "c": 13.091, "beta": 122.1}, "sites": [["Y", "4e", 0.0574, 0.1584, 0.386], ["Y", "4e", 0.1262, 0.1085, 0.1623], ["Y", "4e", 0.2309, 0.6353, 0.8551], ["Y", "4e", 0.2898, 0.0838, 0.8113], ["N", "4e", 0.0187, 0.014, 0.2681], ["N", "4e", 0.0781, 0.2375, 0.7438], ["Te", "4e", 0.2277, 0.6491, 0.6066], ["Te", "4e", 0.3485, 0.5218, 0.1009], ["Te", "4e", 0.4403, 0.1632, 0.0698]]}}, "values": {"formation_energy_eV_per_atom": -1.843, "energy_above_hull_meV_per_atom": 1, "cohesive_energy_eV_per_atom": 5.67, "band_gap_eV": 1.88, "gap_is_direct": false, "least_direct_gap_eV": 2.0, "density_g_per_cm3": 5.48, "volume_Å3_per_atom": 25.82, "magnetic_order": "none", "formation_energy_with_spin_orbit_eV_per_atom": -1.838, "band_gap_with_spin_orbit_eV": 1.78, "least_direct_gap_with_spin_orbit_eV": 1.92, "dimensions_of_bonding": 3, "is_polar": false, "nearest_neighbours_Å": {"Y–N": 2.2, "Y–Te": 3.06}, "neighbours": {"Y1, Y2 and Y4": "2 N at 2.21 to 2.28 Å (83 to 85° apart), 4 Te at 3.06 to 3.47 Å and 1 Y at 3.26 to 3.27 Å [more Te from 4.15 Å]", "Y3": "2 N at 2.20 and 2.24 Å (85° apart), 5 Te (4 at 3.09 to 3.35 and 1 at 4.01 Å) and 5 Y at 3.26 to 3.87 Å", "N1": "4 Y at 2.20 to 2.23 Å", "N2": "4 Y at 2.22 to 2.28 Å", "Te1": "6 Y (5 at 3.06 to 3.34 and 1 at 4.01 Å)", "Te2": "6 Y at 3.13 to 3.47 Å", "Te3": "5 Y at 3.07 to 3.33 Å"}, "lowest_mixture_of_other_formulas": [{"formula": "Y3NTe3", "space_group": "P2_1/c", "share_of_atoms": 0.778, "formation_energy_eV_per_atom": -1.789, "structure_is_from": "the Materials Project"}, {"formula": "YN", "space_group": "Fm-3m", "share_of_atoms": 0.222, "formation_energy_eV_per_atom": -2.035, "structure_is_from": "the Materials Project"}], "energy_above_that_mixture_meV_per_atom": 1}, "notes_on_the_results": {"notes": ["Through its 2 N and 4 to 5 Te, each Y shares faces with 0 to 2 Y, edges with 4 to 9 Y, and corners with 7 to 11 Y.", "The formation energy is relative to hcp Y (ferromagnetic in r²SCAN+rVV10, unlike the real metal; the moments lower that metal by about 40 meV per Y atom), N₂ molecules and trigonal Te.", "Another structure of this formula, one built by analogy with a form of Tb₄N₂Te₃, in space group Pnna, lies 1 meV per atom above the crystal, which counts as a tie, and has nearly the same volume.", "The relaxed crystal is itself among the listed phases, one built by analogy with a form of Dy₄N₂Te₃.", "No moments survive from a start with parallel spins.", "The band gap is indirect, from Γ to a point near k = (0.44, 0.01, −0.21). The least direct gap lies at a point near k = (0.31, 0, −0.2). Here k is in the reciprocal axes of the conventional cell."], "on_the_method": {"known_error": "On compounds with a large volume per atom in our tests, it missed measured formation enthalpies by 0.06 eV per atom and volumes by 1.7% on average. Its competing phases and elements may have used any of our builds. Put on one zero, their energies agreed within 0.13 meV per atom in nine of ten, but about one magnetic run in fifty ended in another state."}}, "run_times": {"relaxation_and_ground_state": ["The learned potential PET-MAD, first guess at the structure, which DFT may not use (36 atoms): 19 s on 4 vCPUs (AMD EPYC).", "r²SCAN+rVV10 single point, 3 runs (36 atoms): from 11 s (12 k-points) to 27 s (54 k-points) on 16 vCPUs (AMD EPYC), summing to 61 s.", "r²SCAN+rVV10 relaxation (36 atoms, 12 k-points, 8 steps): 31 s on 16 vCPUs (AMD EPYC).", "r²SCAN+rVV10 single point with band energies, 4 runs (36 atoms, 12 k-points): from 21 s (bands at 10 k-points) to 42 s (bands at 53 k-points) on 16 vCPUs (AMD EPYC), summing to 2.3 min.", "r²SCAN+rVV10+SOC single point with band energies (36 atoms, 12 k-points, bands at 16 k-points): 58 s on 16 vCPUs (AMD EPYC).", "Together these used 78 vCPU-minutes."]}}